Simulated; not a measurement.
{"subject": "Diffusion of P along the coincidence interface of Cu(111) with O-terminated α-quartz SiO2(0001)", "series": ["Solutes and the host's own atoms diffusing along the coincidence interface of Cu(111) with O-terminated α-quartz SiO2(0001), in which the moving element changes", "Diffusion of P along interfaces of Cu (fcc), in which the liner or cap changes"], "method": "Plane-wave PAW r²SCAN, at a cutoff of 540 eV, with no spin–orbit coupling, zero-point energy, tunnelling or entropy. The periodic cell has 138 sites and one defect, 8.8 Å from its images. Its size is fixed, as are the atoms at its second interface, 14.3 Å away through the Cu and 10.8 Å on the other side. The perfect crystal's cell has 108 sites, and meshes that are about as dense. A learned potential proposed the defect's forms and the hops between them, some of several atoms at once, from 4.5 Å into the Cu, where heights are negative, to 1.0 Å beyond the interface. The guest wasn't tried on the sites of the SiO2 or inside that, where it may lie lower. An optimiser of ours then relaxed on r²SCAN's forces the forms that might be lowest, and the forms and saddles of the lowest routes, aiming at 0.03 eV/Å, on 6 k-points and with a Gaussian smearing of 0.25 eV. Those runs had no spin. It passed by those of the host's hops that the potential, corrected by the case's DFT results, put about 0.3 eV or more under their route's top. Hops in which atoms pass from site to site in a ring round the cell were left out. Each relaxed hop was traced from end to end, in steps that move no atom by more than about 1 Å, so a short one may have no points but its ends and its top. No frequencies were calculated. Each energy is a single point on 36 k-points, with a search for lower electronic states, extrapolated from a smearing of 0.15 eV. There the program solves a few k-points and interpolates to the rest, and the search's trials take a coarser mesh. The other methods are such single points on r²SCAN's deciding structures, on 36 k-points, scaled to their own volume of Cu: PBEsol (510 eV, lengths × 0.9964) and RPBE (510 eV, lengths × 1.0269). Lengths, charges and moments are r²SCAN's. A route is a chain of hops that carries P on without end, at least partly along the named direction, and its migration barrier is its highest point over that defect's lowest form. A guest and its vacancy or extra atom travel together, within about half the cell's width, so routes on which they part are left out. Each activation energy counts from the lowest state in its own cell, so where the interface binds the mover it can have a higher one than the crystal and still carry more. An activation energy adds the cost of forming that defect from the lowest state of P in the same cell, with the host's atoms taken from or given to the perfect crystal.", "known_errors": "In random cases without a gap, a second search, twice as hard and on another potential, changed the easiest direction's value by 0.03 eV on average (2% of the mean value), and by over 0.1 eV in 4 of 32, and the other direction's by 0.02 eV on average (1% of the mean value), and by over 0.1 eV in 3 of 32. In tests, mostly of metals' grain boundaries, a new search in a cell of about twice the area changed the easiest direction's value by 0.15 eV on average (8% of the mean value), and by over 0.1 eV in 7 of 12, and the other direction's by 0.13 eV on average (6% of the mean value), and by over 0.1 eV in 3 of 11. One ordered boundary or interface at 0 K isn't a real one, which is more disordered and has many routes.", "lab_check": "This sort missed its lab check, of activation energies along wires' interfaces. Differences between liners or caps were off by 0.39 eV, or 128% of their measured size. Real liners and caps are often amorphous, and ours are crystals.", "clean_interface": {"method": "r²SCAN", "surface_cells_of_wire_and_partner": [4, 1], "angle_between_their_shortest_lattice_vectors_deg": 0.0, "wire_strain_percent": 0, "partner_principal_strains_percent": [2.8, 2.8], "wire_thickness_A": 14.3, "partner_thickness_A": 10.9, "wire_atoms_in_a_full_layer": 12, "wire_atoms_added_at_the_interface": 3, "wires_outer_layers": [{"atoms": 3, "spacing_from_the_partners_first_layer_A": 0.12}, {"atoms": 12, "spacing_from_the_partners_first_layer_A": 2.1}], "pairs_across_the_interface": {"Cu-O": {"shortest_A": 1.81, "within_2.38_A": {"pairs_per_nm2": 18.1, "mean_A": 1.93}}, "Cu-Si": {"shortest_A": 2.73, "within_2.92_A": {"pairs_per_nm2": 9.0, "mean_A": 2.76}}}, "work_of_separation_J_m2": 4.25, "parted_face": "The faces keep the interface's own arrangement or number of atoms, so they aren't both perfect.", "work_of_adhesion_against_a_perfect_face_J_m2": 3.77, "work_of_parting_one_layer_within_the_wire_J_m2": 3.17, "bonds_that_the_partners_bare_face_formed_A": {"O-O": [1.61, 1.61, 1.61]}, "found_by": "learned potentials' searches over translations and the number of the wire's atoms, with the lowest forms relaxed in r²SCAN. The orientation and termination were chosen, and the interface was kept sharp."}, "doubts": ["Some of these results are doubtful; see the notes after them."], "in_the_perfect_crystal": [{"defect": "P on a site", "searched": {"PET-MAD": {"starts": 5, "forms": 1}, "r²SCAN": {"forms": 1}}, "forms": [{"form": "A", "P": {"neighbours_A": {"Cu": [2.53, 2.53, 2.53, 2.53, 2.53, 2.53, 2.53, 2.53, 2.53, 2.53, 2.53, 2.53]}, "next_atom_beyond_those_A": 3.6, "Voronoi_volume_A3": 11.4, "from_the_nearest_Cu_site_A": 0.0, "Bader_charge_e": -0.57}, "over_the_lowest_form_eV": {"r²SCAN": 0.0}}], "lowest_form_over_the_lowest_state_of_P_here_eV": {"r²SCAN": 0.0, "PBEsol": 0.0, "RPBE": 0.0}}, {"defect": "P in place of Cu, with one Cu vacancy", "searched": {"PET-MAD": {"starts": 20, "forms": 5, "paths": 9}, "r²SCAN": {"forms": 1, "paths": 2}}, "forms": [{"form": "A", "P": {"neighbours_A": {"Cu": [2.48, 2.48, 2.48, 2.48, 2.5, 2.53, 2.53, 2.53, 2.53, 2.53, 2.54]}, "next_atom_beyond_those_A": 3.59, "Voronoi_volume_A3": 12.0, "from_the_nearest_Cu_site_A": 0.01, "Bader_charge_e": -0.57}, "emptiest_Cu_site_before_it_was_emptied": {"neighbours_A": {"Cu": [2.53, 2.53, 2.53, 2.53, 2.53, 2.53, 2.53, 2.53, 2.53, 2.53, 2.53, 2.53]}, "next_atom_beyond_those_A": 3.58, "Voronoi_volume_A3": 11.4}, "nearest_atom_to_that_site_now_A": 2.47, "P_to_that_A": 2.52, "over_the_lowest_form_eV": {"r²SCAN": 0.0}}], "lowest_form_over_the_lowest_state_of_P_here_eV": {"r²SCAN": 0.88, "PBEsol": 1.01, "RPBE": 0.78}, "main_hops": [{"hop": 1, "between_forms": ["A", "A"], "atoms_that_move_A": [["P", 2.52]], "P_at_the_top": {"neighbours_A": {"Cu": [2.25, 2.25, 2.26, 2.26]}, "next_atom_beyond_those_A": 2.72, "Voronoi_volume_A3": 14.1, "Bader_charge_e": -0.41}, "top_over_its_two_ends_eV": {"r²SCAN": [0.6, 0.6]}, "top_over_the_lowest_form_eV": {"r²SCAN": 0.6}}, {"hop": 2, "between_forms": ["A", "A"], "atoms_that_move_A": [["Cu", 2.42]], "Cu_at_the_top": {"neighbours_A": {"P": [2.25], "Cu": [2.34, 2.36, 2.37, 2.68, 2.68, 2.79, 2.79]}, "next_atom_beyond_those_A": 3.22, "Voronoi_volume_A3": 14.4, "Bader_charge_e": 0.15}, "top_over_its_two_ends_eV": {"r²SCAN": [0.62, 0.62]}, "top_over_the_lowest_form_eV": {"r²SCAN": 0.62}}], "lowest_route_in_any_direction": {"hops_in_a_repeat": 4, "repeat_A": 2.53, "highest_hop": 2, "migration_barrier_eV": {"r²SCAN": 0.62, "PBEsol": 0.63, "RPBE": 0.51}}}, {"defect": "P as an interstitial, or on a site beside an interstitial Cu atom", "searched": {"PET-MAD": {"starts": 59, "forms": 5, "paths": 168}, "r²SCAN": {"forms": 1, "paths": 2, "further_tops_looked_at": 1}}, "forms": [{"form": "A", "P": {"neighbours_A": {"Cu": [2.06, 2.15, 2.15, 2.15, 2.16, 2.39]}, "next_atom_beyond_those_A": 2.72, "Voronoi_volume_A3": 9.7, "from_the_nearest_Cu_site_A": 1.21, "Bader_charge_e": -0.43}, "host_atoms_well_off_their_sites": 1, "over_the_lowest_form_eV": {"r²SCAN": 0.0}}], "lowest_form_over_the_lowest_state_of_P_here_eV": {"r²SCAN": 2.29, "PBEsol": 2.42, "RPBE": 1.87}, "main_hops": [{"hop": 1, "between_forms": ["A", "A"], "atoms_that_move_A": [["P", 1.71], ["Cu", 1.21]], "P_at_the_top": {"neighbours_A": {"Cu": [2.02, 2.02, 2.27, 2.28, 2.28, 2.28]}, "next_atom_beyond_those_A": 2.79, "Voronoi_volume_A3": 9.8, "Bader_charge_e": -0.4}, "top_over_its_two_ends_eV": {"r²SCAN": [0.63, 0.63]}, "top_over_the_lowest_form_eV": {"r²SCAN": 0.63}}], "lowest_route_in_any_direction": {"hops_in_a_repeat": 2, "repeat_A": 2.53, "highest_hop": 1, "migration_barrier_eV": {"r²SCAN": 0.63, "PBEsol": 0.64, "RPBE": 0.55}}}], "at_the_interface": [{"defect": "P on a site", "searched": {"PET-MAD": {"starts": 25, "forms": 10}, "r²SCAN": {"forms": 1}}, "forms": [{"form": "A", "P": {"height_A": 0.39, "neighbours_A": {"O": [1.6, 1.61]}, "next_atom_beyond_those_A": 2.17, "Voronoi_volume_A3": 10.6, "from_the_nearest_Cu_site_A": 0.35, "Bader_charge_e": 1.56}, "host_atoms_well_off_their_sites": 1, "over_the_lowest_form_eV": {"r²SCAN": 0.0}}], "lowest_form_over_the_lowest_state_of_P_here_eV": {"r²SCAN": 0.0, "PBEsol": 0.0, "RPBE": 0.0}}, {"defect": "P in place of Cu, with one Cu vacancy", "searched": {"PET-MAD": {"starts": 256, "forms": 232, "paths": 225}, "r²SCAN": {"forms": 20, "paths": 13, "further_tops_looked_at": 6}}, "forms": [{"form": "A", "P": {"height_A": 0.37, "neighbours_A": {"O": [1.6, 1.61]}, "next_atom_beyond_those_A": 2.16, "Voronoi_volume_A3": 11.2, "from_the_nearest_Cu_site_A": 0.36, "Bader_charge_e": 1.59}, "emptiest_Cu_site_before_it_was_emptied": {"height_A": -1.12, "neighbours_A": {"O": [2.05]}, "next_atom_beyond_those_A": 2.52, "Voronoi_volume_A3": 11.9}, "nearest_atom_to_that_site_now_A": 2.48, "P_to_that_A": 2.68, "host_atoms_well_off_their_sites": 1, "over_the_lowest_form_eV": {"r²SCAN": 0.0}}, {"form": "B", "P": {"height_A": 0.36, "neighbours_A": {"O": [1.59, 1.61]}, "next_atom_beyond_those_A": 2.16, "Voronoi_volume_A3": 11.1, "from_the_nearest_Cu_site_A": 0.4, "Bader_charge_e": 1.6}, "emptiest_Cu_site_before_it_was_emptied": {"height_A": -1.14, "neighbours_A": {"O": [2.03]}, "next_atom_beyond_those_A": 2.52, "Voronoi_volume_A3": 11.7}, "nearest_atom_to_that_site_now_A": 2.48, "P_to_that_A": 2.54, "host_atoms_well_off_their_sites": 1, "over_the_lowest_form_eV": {"r²SCAN": 0.05}}, {"form": "C", "P": {"height_A": 0.44, "neighbours_A": {"O": [1.59, 1.6]}, "next_atom_beyond_those_A": 2.18, "Voronoi_volume_A3": 10.6, "from_the_nearest_Cu_site_A": 0.3, "Bader_charge_e": 1.61}, "emptiest_Cu_site_before_it_was_emptied": {"height_A": 0.73, "neighbours_A": {"O": [1.81, 1.82]}, "next_atom_beyond_those_A": 2.44, "Voronoi_volume_A3": 13.3}, "nearest_atom_to_that_site_now_A": 1.64, "P_to_that_A": 5.02, "host_atoms_well_off_their_sites": 2, "over_the_lowest_form_eV": {"r²SCAN": 0.11}}, {"form": "D", "P": {"height_A": -1.46, "neighbours_A": {"Cu": [2.25, 2.31, 2.32, 2.32, 2.38, 2.45, 2.47, 2.67, 2.67]}, "next_atom_beyond_those_A": 3.29, "Voronoi_volume_A3": 12.2, "from_the_nearest_Cu_site_A": 0.24, "Bader_charge_e": -0.55}, "emptiest_Cu_site_before_it_was_emptied": {"height_A": -1.36, "neighbours_A": {"Cu": [2.43, 2.43, 2.46, 2.46, 2.48, 2.53, 2.53, 2.55, 2.55, 2.58]}, "next_atom_beyond_those_A": 3.14, "Voronoi_volume_A3": 12.9}, "nearest_atom_to_that_site_now_A": 2.14, "P_to_that_A": 2.79, "over_the_lowest_form_eV": {"r²SCAN": 0.29}}, {"form": "E", "P": {"height_A": -1.46, "neighbours_A": {"Cu": [2.26, 2.31, 2.32, 2.33, 2.38, 2.45, 2.47, 2.63, 2.72]}, "next_atom_beyond_those_A": 3.22, "Voronoi_volume_A3": 12.3, "from_the_nearest_Cu_site_A": 0.25, "Bader_charge_e": -0.55}, "emptiest_Cu_site_before_it_was_emptied": {"height_A": -1.36, "neighbours_A": {"Cu": [2.43, 2.43, 2.44, 2.46, 2.48, 2.53, 2.53, 2.55, 2.55, 2.58]}, "next_atom_beyond_those_A": 3.12, "Voronoi_volume_A3": 12.8}, "nearest_atom_to_that_site_now_A": 2.08, "P_to_that_A": 2.8, "over_the_lowest_form_eV": {"r²SCAN": 0.3}}], "lowest_form_over_the_lowest_state_of_P_here_eV": {"r²SCAN": 0.3, "PBEsol": 0.38, "RPBE": 0.2}, "main_hops": [{"hop": 1, "between_forms": ["D", "E"], "atoms_that_move_A": [["P", 3.01]], "P_at_the_top": {"height_A": -1.65, "neighbours_A": {"Cu": [2.16, 2.24, 2.26, 2.3, 2.31, 2.37]}, "next_atom_beyond_those_A": 3.12, "Voronoi_volume_A3": 13.4, "Bader_charge_e": -0.47}, "top_over_its_two_ends_eV": {"r²SCAN": [1.12, 1.11]}, "top_over_the_lowest_form_eV": {"r²SCAN": 1.41}}], "lowest_route_along_[-101]": {"hops_in_a_repeat": 9, "repeat_A": {"[-101]": 2.53, "[1-21]": 4.38}, "highest_hop": 1, "migration_barrier_eV": {"r²SCAN": 1.41, "PBEsol": 1.52, "RPBE": 1.35}}, "lowest_route_along_[1-21]": {"hops_in_a_repeat": 9, "repeat_A": {"[-101]": 2.53, "[1-21]": 4.38}, "highest_hop": 1, "migration_barrier_eV": {"r²SCAN": 1.41, "PBEsol": 1.52, "RPBE": 1.35}}}, {"defect": "P as an interstitial, or on a site beside an interstitial Cu atom", "searched": {"PET-MAD": {"starts": 212, "forms": 127, "paths": 631}, "r²SCAN": {"forms": 20, "paths": 19, "further_tops_looked_at": 26}}, "forms": [{"form": "A", "P": {"height_A": 0.44, "neighbours_A": {"O": [1.61, 1.62]}, "next_atom_beyond_those_A": 2.18, "Voronoi_volume_A3": 10.0, "from_the_nearest_Cu_site_A": 0.3, "Bader_charge_e": 1.5}, "Cu_atom_farthest_off_a_site": {"height_A": 0.55, "neighbours_A": {"O": [1.95]}, "next_atom_beyond_those_A": 2.35, "Voronoi_volume_A3": 12.5, "from_the_nearest_Cu_site_A": 2.14}, "P_to_that_A": 2.39, "host_atoms_well_off_their_sites": 2, "over_the_lowest_form_eV": {"r²SCAN": 0.0}}, {"form": "B", "P": {"height_A": 0.48, "neighbours_A": {"O": [1.61, 1.61]}, "next_atom_beyond_those_A": 2.21, "Voronoi_volume_A3": 9.8, "from_the_nearest_Cu_site_A": 0.31, "Bader_charge_e": 1.51}, "Cu_atom_farthest_off_a_site": {"height_A": 0.59, "neighbours_A": {"O": [2.04, 2.23], "Cu": [2.39, 2.43, 2.48, 2.66], "P": [2.52]}, "next_atom_beyond_those_A": 2.84, "Voronoi_volume_A3": 12.7, "from_the_nearest_Cu_site_A": 2.34}, "P_to_that_A": 2.52, "host_atoms_well_off_their_sites": 8, "over_the_lowest_form_eV": {"r²SCAN": 0.01}}, {"form": "C", "P": {"height_A": 0.47, "neighbours_A": {"O": [1.61, 1.62]}, "next_atom_beyond_those_A": 2.21, "Voronoi_volume_A3": 9.8, "from_the_nearest_Cu_site_A": 0.34, "Bader_charge_e": 1.51}, "Cu_atom_farthest_off_a_site": {"height_A": 0.56, "neighbours_A": {"O": [2.04, 2.24], "Cu": [2.39, 2.42, 2.48, 2.66], "P": [2.55]}, "next_atom_beyond_those_A": 2.84, "Voronoi_volume_A3": 12.7, "from_the_nearest_Cu_site_A": 2.28}, "P_to_that_A": 2.55, "host_atoms_well_off_their_sites": 2, "over_the_lowest_form_eV": {"r²SCAN": 0.04}}, {"form": "D", "P": {"height_A": -1.47, "neighbours_A": {"Cu": [2.19, 2.29, 2.3, 2.31, 2.42, 2.49, 2.49, 2.64, 2.81, 2.82]}, "next_atom_beyond_those_A": 3.23, "Voronoi_volume_A3": 11.6, "from_the_nearest_Cu_site_A": 0.39, "Bader_charge_e": -0.57}, "Cu_atom_farthest_off_a_site": {"height_A": 0.56, "neighbours_A": {"O": [1.99, 2.08]}, "next_atom_beyond_those_A": 2.35, "Voronoi_volume_A3": 12.2, "from_the_nearest_Cu_site_A": 2.16}, "P_to_that_A": 4.18, "host_atoms_well_off_their_sites": 1, "over_the_lowest_form_eV": {"r²SCAN": 0.35}}, {"form": "E", "P": {"height_A": 0.29, "neighbours_A": {"O": [1.62]}, "next_atom_beyond_those_A": 2.18, "Voronoi_volume_A3": 11.9, "from_the_nearest_Cu_site_A": 0.76, "Bader_charge_e": 0.61}, "Cu_atom_farthest_off_a_site": {"height_A": 0.72, "neighbours_A": {"O": [1.92, 1.99]}, "next_atom_beyond_those_A": 2.23, "Voronoi_volume_A3": 13.5, "from_the_nearest_Cu_site_A": 1.65}, "P_to_that_A": 2.23, "host_atoms_well_off_their_sites": 1, "over_the_lowest_form_eV": {"r²SCAN": 0.51}}, {"form": "F", "P": {"height_A": 0.43, "neighbours_A": {"O": [1.6, 1.68]}, "next_atom_beyond_those_A": 2.17, "Voronoi_volume_A3": 11.2, "from_the_nearest_Cu_site_A": 1.99, "Bader_charge_e": 1.4}, "Cu_atom_farthest_off_a_site": {"height_A": 0.54, "neighbours_A": {"O": [2.02, 2.02]}, "next_atom_beyond_those_A": 2.35, "Voronoi_volume_A3": 12.6, "from_the_nearest_Cu_site_A": 2.12}, "P_to_that_A": 3.96, "host_atoms_well_off_their_sites": 8, "over_the_lowest_form_eV": {"r²SCAN": 0.67}}, {"form": "G", "P": {"height_A": -1.47, "neighbours_A": {"Cu": [2.27, 2.33, 2.37, 2.4, 2.41, 2.43, 2.47, 2.55, 2.57, 2.69]}, "next_atom_beyond_those_A": 3.15, "Voronoi_volume_A3": 11.3, "from_the_nearest_Cu_site_A": 0.42, "Bader_charge_e": -0.56}, "Cu_atom_farthest_off_a_site": {"height_A": 0.51, "neighbours_A": {"O": [2.01, 2.1]}, "next_atom_beyond_those_A": 2.37, "Voronoi_volume_A3": 12.6, "from_the_nearest_Cu_site_A": 2.12}, "P_to_that_A": 4.14, "host_atoms_well_off_their_sites": 4, "over_the_lowest_form_eV": {"r²SCAN": 1.14}}], "lowest_form_over_the_lowest_state_of_P_here_eV": {"r²SCAN": 0.39, "PBEsol": 0.4, "RPBE": 0.52}, "main_hops": [{"hop": 1, "between_forms": ["A", "one that isn't listed"], "atoms_that_move_A": [["P", 1.97]], "P_at_the_top": {"height_A": 0.15, "neighbours_A": {"O": [1.59]}, "next_atom_beyond_those_A": 2.12, "Voronoi_volume_A3": 11.7, "Bader_charge_e": 0.89}, "top_over_the_lowest_form_eV": {"r²SCAN": 0.98}}, {"hop": 2, "between_forms": ["F", "E"], "atoms_that_move_A": [["P", 1.41]], "P_at_the_top": {"height_A": 0.19, "neighbours_A": {"O": [1.59]}, "next_atom_beyond_those_A": 2.13, "Voronoi_volume_A3": 11.7, "Bader_charge_e": 0.9}, "top_over_its_two_ends_eV": {"r²SCAN": [0.41, 0.57]}, "top_over_the_lowest_form_eV": {"r²SCAN": 1.08}}, {"hop": 3, "between_forms": ["G", "one that isn't listed"], "atoms_that_move_A": [["Cu", 1.0], ["Cu", 0.86]], "Cu_at_the_top": {"height_A": 0.57, "neighbours_A": {"O": [1.89, 1.9]}, "next_atom_beyond_those_A": 2.44, "Voronoi_volume_A3": 15.6, "Bader_charge_e": 0.65}, "top_over_the_lowest_form_eV": {"r²SCAN": 1.25}}, {"hop": 4, "between_forms": ["one that isn't listed", "one that isn't listed"], "atoms_that_move_A": [["Cu", 2.5], ["Cu", 2.21]], "Cu_at_the_top": {"height_A": 0.55, "neighbours_A": {"O": [1.89, 1.9]}, "next_atom_beyond_those_A": 2.43, "Voronoi_volume_A3": 15.5, "Bader_charge_e": 0.65}, "top_over_the_lowest_form_eV": {"r²SCAN": 1.25}}, {"hop": 5, "between_forms": ["G", "D"], "atoms_that_move_A": [["P", 2.57], ["Cu", 1.83]], "P_at_the_top": {"height_A": -1.61, "neighbours_A": {"Cu": [2.21, 2.21, 2.25, 2.27, 2.31, 2.35, 2.57]}, "next_atom_beyond_those_A": 2.87, "Voronoi_volume_A3": 11.7, "Bader_charge_e": -0.48}, "top_over_its_two_ends_eV": {"r²SCAN": [0.22, 1.01]}, "top_over_the_lowest_form_eV": {"r²SCAN": 1.36}}], "lowest_route_along_[-101]": {"hops_in_a_repeat": 11, "repeat_A": {"[-101]": 5.06, "[1-21]": 0.0}, "highest_hop": 2, "migration_barrier_eV": {"r²SCAN": 1.08, "PBEsol": 1.08, "RPBE": 1.02}}, "lowest_route_along_[1-21]": {"hops_in_a_repeat": 5, "repeat_A": {"[-101]": 2.53, "[1-21]": 4.38}, "highest_hop": 5, "migration_barrier_eV": {"r²SCAN": 1.36, "PBEsol": 1.62, "RPBE": 1.55}}}], "result": {"in the perfect crystal": {"carried_in_r²SCAN_by": "P in place of Cu, with one Cu vacancy", "activation_energy_eV": {"r²SCAN": 1.5, "PBEsol": 1.64, "RPBE": 1.29}}, "along [-101]": {"carried_in_r²SCAN_by": "P as an interstitial, or on a site beside an interstitial Cu atom", "activation_energy_eV": {"r²SCAN": 1.47, "PBEsol": 1.49, "RPBE": 1.54}}, "along [1-21]": {"carried_in_r²SCAN_by": "P in place of Cu, with one Cu vacancy", "activation_energy_eV": {"r²SCAN": 1.71, "PBEsol": 1.9, "RPBE": 1.55}}, "segregation_energy_eV_negative_if_bound": {"r²SCAN": -0.98, "PBEsol": -1.02, "RPBE": -1.03}, "easiest_top_over_the_lowest_state_in_the_perfect_crystal_eV": {"r²SCAN": 0.49, "PBEsol": 0.46, "RPBE": 0.51}, "easiest_direction_less_the_perfect_crystal_eV": {"r²SCAN": -0.03, "PBEsol": -0.15, "RPBE": 0.25}, "agreement": "The methods disagree on the sign. In PBEsol the activation energy is lower along the interface. In RPBE the activation energy is higher along the interface. In r²SCAN the difference is within 0.05 eV of zero. They span 0.40 eV, or 160% of the largest.", "with_the_segregation_energy_counted": {"about": "That difference plus the segregation energy is the change in the activation energy of the flux of P, while it's dilute and in equilibrium with the perfect crystal. A strongly bound one soon fills its sites, and then gains less.", "easiest_direction_less_the_perfect_crystal_eV": {"r²SCAN": -1.02, "PBEsol": -1.18, "RPBE": -0.78}, "agreement": "The methods agree on the sign. In r²SCAN, PBEsol and RPBE that flux has a lower activation energy along the interface. They span 0.40 eV, or 34% of the largest."}, "log10_rates": {"about": "The common logarithm of (kT/h) exp(−E/kT), per second, with that activation energy as E. The prefactor is assumed, and entropies and correlation are left out, so it may be off by a few powers of ten.", "at_100_C": {"easiest direction": {"r²SCAN": -7.0, "PBEsol": -7.2, "RPBE": -7.9, "spread": 0.9}, "perfect crystal": {"r²SCAN": -7.4, "PBEsol": -9.3, "RPBE": -4.5, "spread": 4.8}}, "at_400_C": {"easiest direction": {"r²SCAN": 2.1, "PBEsol": 2.0, "RPBE": 1.6, "spread": 0.5}, "perfect crystal": {"r²SCAN": 1.9, "PBEsol": 0.9, "RPBE": 3.5, "spread": 2.6}}}}, "structures": {"of": "P as an interstitial, or on a site beside an interstitial Cu atom, at the interface, relaxed in r²SCAN", "cell_A": [[7.585, 4.3792, 0.0], [-7.585, 4.3792, 0.0], [0.9284, 1.6236, 25.1475]], "interface_at_z_A": 12.57, "symbols": "Si Si Si O O O O O O Cu Cu Cu Cu Cu Cu Cu Cu Cu Cu Cu Cu O O O O O O Si Si Si O O O O O O Si Si Si O O O O O O Si Si Si O O O O O O Si Si Si O O O O O O Cu Cu Cu Cu Cu Cu Cu Cu Cu Cu Cu Cu Cu Cu Cu Cu Cu Cu Cu Cu Cu Cu Cu Cu Cu Cu Cu Cu Cu Cu Cu Cu Cu Cu Cu Cu Cu Cu Cu Cu Cu Cu Cu Cu Cu Cu Cu Cu Cu Cu Cu Cu Cu Cu Cu Cu Cu Cu Cu Cu Cu Cu Cu Cu Cu Cu Cu Cu Cu Cu Cu Cu Cu Cu Cu P", "lowest_form_A": [[4.91, 5.27, 21.64], [2.38, 0.89, 21.64], [7.44, 0.89, 21.64], [4.43, 3.96, 22.44], [1.9, 8.34, 22.44], [6.96, -0.42, 22.44], [2.57, 2.06, 22.78], [7.63, 2.06, 22.78], [5.1, 6.44, 22.78], [5.28, -0.58, 23.81], [3.96, 1.52, 24.16], [1.36, 1.56, 24.25], [7.8, -0.66, 24.17], [6.41, 1.56, 24.25], [2.75, 3.8, 23.81], [1.43, 5.9, 24.16], [7.81, 3.8, 23.81], [5.28, 3.72, 24.17], [3.88, 5.94, 24.25], [2.75, 8.1, 24.17], [6.49, 5.9, 24.16], [2.69, 4.15, 13.48], [7.26, 3.97, 13.98], [4.96, 0.07, 13.35], [5.09, 2.66, 14.05], [2.08, 6.69, 14.02], [7.18, -2.17, 13.6], [5.2, 1.08, 14.56], [2.66, 5.29, 14.62], [7.55, 5.44, 14.66], [4.14, 5.6, 15.17], [1.53, 1.18, 15.09], [6.76, 1.02, 15.08], [4.1, 0.81, 15.71], [1.63, 4.83, 15.82], [6.65, 5.38, 15.99], [5.1, 5.4, 16.46], [2.6, 0.98, 16.31], [7.74, 0.82, 16.37], [4.66, 4.02, 17.17], [2.13, 8.42, 17.1], [7.13, -0.42, 17.18], [2.63, 2.27, 17.27], [7.8, 2.19, 17.22], [5.0, 6.67, 17.44], [3.54, 3.31, 18.11], [1.06, 7.67, 18.07], [6.03, -1.08, 18.17], [2.54, 4.42, 18.71], [7.62, 4.37, 18.7], [5.1, 0.08, 18.76], [4.36, 2.56, 19.27], [1.9, 6.93, 19.22], [6.9, -1.88, 19.26], [4.91, 1.19, 19.91], [2.39, 5.54, 19.87], [7.44, 5.48, 19.87], [3.83, 5.77, 20.54], [1.3, 1.37, 20.53], [6.36, 1.44, 20.57], [3.83, 0.63, 20.97], [1.28, 5.02, 20.92], [6.34, 4.97, 20.94], [5.53, -2.96, 0.99], [4.26, -0.81, 0.98], [1.75, -0.79, 1.06], [0.5, 1.43, 1.01], [6.8, -0.79, 1.06], [3.0, 1.42, 0.99], [1.73, 3.57, 0.98], [0.47, 5.79, 0.99], [5.56, 1.43, 1.01], [4.28, 3.59, 1.06], [3.03, 5.81, 1.01], [6.78, 3.58, 0.98], [6.79, 5.07, 3.05], [5.52, -1.5, 3.07], [3.01, 7.26, 3.08], [1.74, 0.7, 3.05], [0.48, 2.88, 3.09], [4.26, 0.69, 3.04], [2.98, 2.88, 3.06], [1.73, 5.07, 3.05], [6.79, 0.7, 3.06], [5.54, 2.88, 3.08], [4.26, 5.08, 3.06], [0.46, 7.26, 3.06], [0.46, 8.74, 5.1], [6.77, -2.22, 5.12], [4.25, 6.54, 5.13], [3.0, -0.02, 5.11], [1.73, 2.16, 5.12], [5.52, -0.02, 5.11], [4.25, 2.17, 5.1], [2.98, 4.35, 5.11], [0.45, 4.35, 5.12], [6.79, 2.17, 5.11], [5.51, 4.36, 5.11], [1.72, 6.54, 5.1], [1.72, 8.01, 7.14], [0.44, 1.44, 7.17], [5.5, 5.83, 7.22], [4.26, -0.75, 7.17], [3.0, 1.45, 7.17], [6.76, -0.75, 7.18], [5.51, 1.45, 7.14], [4.24, 3.64, 7.16], [1.7, 3.62, 7.17], [0.45, 5.82, 7.16], [6.77, 3.66, 7.14], [2.97, 5.81, 7.16], [2.99, 7.29, 9.16], [1.71, 0.73, 9.16], [5.53, -1.46, 9.32], [4.27, 0.72, 9.21], [0.41, 2.91, 9.24], [6.74, 0.72, 9.22], [5.5, 2.93, 9.17], [2.96, 2.94, 9.21], [1.71, 5.09, 9.22], [0.43, 7.3, 9.16], [4.2, 5.09, 9.26], [4.21, 6.57, 11.24], [2.94, 0.02, 11.16], [0.42, 6.19, 13.12], [6.78, -2.19, 11.48], [5.46, 0.01, 11.38], [1.7, 2.16, 11.17], [0.41, 4.42, 11.22], [6.75, 2.18, 11.18], [4.2, 2.2, 11.17], [2.93, 4.37, 11.43], [1.75, 6.61, 11.15], [5.45, 4.42, 11.27], [8.06, 4.38, 11.18], [3.45, 7.75, 13.33], [1.09, 3.27, 13.3], [6.75, 5.13, 9.26], [6.15, 3.3, 13.01]], "top_of_the_easiest_route_A": [[4.91, 5.27, 21.64], [2.38, 0.89, 21.64], [7.44, 0.89, 21.64], [4.43, 3.96, 22.44], [1.9, 8.34, 22.44], [6.96, -0.42, 22.44], [2.57, 2.06, 22.78], [7.63, 2.06, 22.78], [5.1, 6.44, 22.78], [5.28, -0.58, 23.81], [3.96, 1.52, 24.16], [1.36, 1.56, 24.25], [7.8, -0.66, 24.17], [6.41, 1.56, 24.25], [2.75, 3.8, 23.81], [1.43, 5.9, 24.16], [7.81, 3.8, 23.81], [5.28, 3.72, 24.17], [3.88, 5.94, 24.25], [2.75, 8.1, 24.17], [6.49, 5.9, 24.16], [2.33, 3.82, 14.22], [7.65, 4.19, 13.64], [5.11, -0.21, 14.0], [4.5, 2.37, 13.55], [2.26, 6.4, 13.38], [7.13, -2.01, 13.38], [4.57, 1.16, 14.65], [2.06, 5.42, 14.63], [7.16, 5.54, 14.43], [3.13, 5.78, 15.78], [0.56, 1.46, 15.69], [5.63, 1.59, 15.81], [3.08, 0.92, 15.18], [0.51, 5.4, 15.1], [5.66, 5.26, 15.06], [4.62, 5.37, 16.3], [1.97, 1.06, 16.34], [7.06, 1.08, 16.36], [4.46, 3.93, 17.02], [1.87, 8.37, 17.04], [6.94, -0.4, 16.98], [2.45, 2.19, 17.38], [7.6, 2.13, 17.44], [5.09, 6.5, 17.34], [3.47, 3.23, 18.09], [0.95, 7.62, 18.13], [6.01, -1.16, 18.07], [2.54, 4.37, 18.75], [7.56, 4.34, 18.78], [5.05, -0.06, 18.75], [4.39, 2.47, 19.16], [1.91, 6.91, 19.21], [6.96, -1.87, 19.16], [4.91, 1.11, 19.86], [2.39, 5.52, 19.87], [7.44, 5.52, 19.88], [3.84, 5.77, 20.54], [1.31, 1.39, 20.54], [6.35, 1.37, 20.54], [3.82, 0.63, 20.95], [1.3, 5.03, 20.94], [6.36, 5.05, 20.96], [5.57, -2.99, 1.0], [4.29, -0.84, 0.98], [1.78, -0.82, 1.06], [0.54, 1.41, 1.01], [6.84, -0.82, 1.06], [3.04, 1.38, 1.0], [1.76, 3.54, 0.98], [0.51, 5.76, 1.01], [5.6, 1.41, 1.01], [4.31, 3.56, 1.06], [3.07, 5.79, 1.01], [6.82, 3.54, 0.98], [6.87, 5.01, 3.06], [5.59, -1.55, 3.07], [3.08, 7.2, 3.08], [1.81, 0.64, 3.07], [0.56, 2.83, 3.08], [4.34, 0.63, 3.06], [3.06, 2.82, 3.07], [1.81, 5.01, 3.05], [6.87, 0.65, 3.07], [5.61, 2.82, 3.09], [4.34, 5.02, 3.06], [0.54, 7.21, 3.08], [0.57, 8.65, 5.14], [6.9, -2.29, 5.11], [4.38, 6.46, 5.12], [3.09, -0.11, 5.12], [1.83, 2.08, 5.13], [5.63, -0.1, 5.12], [4.36, 2.08, 5.11], [3.1, 4.27, 5.11], [0.57, 4.29, 5.12], [6.89, 2.09, 5.15], [5.63, 4.27, 5.12], [1.83, 6.46, 5.12], [1.86, 7.9, 7.2], [0.6, 1.34, 7.19], [5.69, 5.72, 7.15], [4.39, -0.86, 7.17], [3.11, 1.32, 7.17], [6.94, -0.84, 7.17], [5.65, 1.34, 7.18], [4.39, 3.51, 7.16], [1.86, 3.54, 7.17], [0.6, 5.74, 7.2], [6.92, 3.54, 7.24], [3.14, 5.72, 7.14], [3.14, 7.14, 9.22], [1.86, 0.57, 9.26], [6.99, 5.0, 9.32], [5.72, -1.6, 9.2], [4.38, 0.6, 9.21], [0.63, 2.78, 9.25], [6.96, 0.6, 9.22], [5.67, 2.76, 9.26], [3.14, 2.77, 9.21], [1.9, 5.0, 9.2], [0.62, 7.18, 9.38], [4.46, 4.98, 9.14], [4.48, 6.46, 11.18], [3.15, -0.17, 11.22], [0.55, 8.53, 11.6], [6.94, -2.29, 11.42], [5.64, -0.14, 11.15], [1.83, 1.87, 11.27], [0.77, 4.21, 11.25], [6.96, 1.9, 11.36], [4.43, 2.04, 11.33], [3.29, 4.36, 11.11], [1.92, 6.42, 11.4], [5.7, 4.24, 11.2], [6.17, 3.14, 13.36], [3.77, 7.46, 13.37], [-0.68, 4.32, 13.12], [2.58, 3.23, 12.76]]}, "notes_on_the_results": {"doubts": ["For P as an interstitial, or on a site beside an interstitial Cu atom, at the interface: at its highest point along [-101] the two sides have sheared by 0.4 Å, which one defect couldn't do to a wide interface, so that barrier may depend on the cell's width."]}, "run_times": ["search for forms and paths on the learned potential PET-MAD, 28 runs (107 to 139 atoms): 2 to 2,730 s each on 8 vCPUs (AMD EPYC, Intel Xeon).", "search for forms and paths on the learned potential PET-MAD, 2 runs (137 to 139 atoms): 3,497 to 7,785 s each on 16 vCPUs (AMD EPYC).", "force constants on the learned potential PET-MAD, from which DFT's optimiser starts, 23 runs (137 to 139 atoms): 37 to 348 s each on 8 vCPUs (AMD EPYC, Intel Xeon).", "r²SCAN relaxations of forms, paths and saddles in the DFT code, 27 runs (137 to 139 atoms): 19 to 245 s each on one H100.", "r²SCAN single point, with a search for lower electronic states, in the DFT code, 25 runs (107 to 139 atoms): 37 to 65 s each on one H100.", "PBEsol stresses of the perfect crystal, for its lattice, in the DFT code (1 atoms): 4 s on 16 vCPUs (AMD EPYC).", "PBEsol single point, with a search for lower electronic states, in the DFT code, 14 runs (107 to 139 atoms): 23 to 47 s each on one H100.", "RPBE stresses of the perfect crystal, for its lattice, in the DFT code (1 atoms): 5 s on 16 vCPUs (AMD EPYC).", "RPBE single point, with a search for lower electronic states, in the DFT code, 14 runs (107 to 139 atoms): 25 to 37 s each on one H100.", "r²SCAN single point, with a search for lower electronic states, in the DFT code (138 atoms): 46 s on one H200.", "PBEsol single point, with a search for lower electronic states, in the DFT code (138 atoms): 27 s on one H200.", "RPBE single point, with a search for lower electronic states, in the DFT code (138 atoms): 26 s on one H200.", "r²SCAN relaxations of forms, paths and saddles in the DFT code, 8 runs (107 to 109 atoms): 111 to 1,456 s each on 8 vCPUs (AMD EPYC 9755).", "r²SCAN single point, with a search for lower electronic states, in the DFT code (108 atoms): 441 s on 16 vCPUs (AMD EPYC).", "PBEsol single point, with a search for lower electronic states, in the DFT code (108 atoms): 281 s on 16 vCPUs (AMD EPYC).", "RPBE single point, with a search for lower electronic states, in the DFT code (108 atoms): 298 s on 16 vCPUs (AMD EPYC)."]}